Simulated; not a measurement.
{"material": "YAu on 3C-SiC(001)", "family": "contacts to silicon carbide", "design": {"semiconductor": "3C-SiC", "face": "(001)", "contact": "YAu"}, "name": "YAu on 3C-SiC(001)", "semiconductor": "3C-SiC", "semiconductor_face": "(001)", "contact": "YAu", "contact_structure": "relaxed from COD 1510318", "contact_space_group": "Pm-3m", "spin": "none, so any magnetic order is left out", "terminating_element": null, "segregated_element": null, "method": "Periodic cells of alternating semiconductor and contact, each with two interfaces and its own orientation of the contact, which takes the strain. The learned potential PET-MAD chose each cell's endings and arrangement. Our DFT code then relaxed all but the semiconductor's middle in r²SCAN (PAW, 480 eV). A barrier joins r²SCAN's Fermi level to the bulk's HSE06 band edges through the electrostatic potential in that middle, with spin–orbit coupling in the valence edge. It and the interface energy are means of the cell's two interfaces. The interface energy is against the bulk semiconductor and the strained contact, whose strain energy is the learned potential's, at the chemical potentials given, which are in the middle of any range that is left free, and against the pure element for any added atoms. That with no reservoir has each cell at the potentials that favour it least, of those that the two crystals allow. A relaxation has settled once its forces are under 0.12 eV/Å and the next step promises under 0.03 eV, or once they are under 0.35 eV/Å and two steps have gained under 0.03 eV.", "check_against_measurements": {"summary": "This method failed its comparison with measurements on such contacts. Against 8 published barriers of cleanly laid or reacted contacts on bare 6H-SiC, it was 0.39 eV off (root mean square), and 0.18 eV too high on average. Seven more, on oxygen-covered 3C-SiC, were 0.71 eV too low. Over all 15, the difference between two contacts was 0.51 eV off, which is worse than the 0.41 eV of predicting none, and had the right sign in only 12 of 23 pairs that differ by 0.2 eV or more. Most compounds, and interface energies, are unchecked. The calculated gaps are 0.11 to 0.14 eV under the measured ones in Hara's thesis (Kyoto University). So these values are this method's, and aren't known to be a real contact's.", "properties": {}}, "notes": ["every interface is clean and at 0 K; the search lets the outer 3 to 4 Å of each crystal mix, which for a reactive metal can take up most or all of the contact, as that may be only 11 Å thick", "the search is short and can miss the lowest arrangement, and the barriers have no image lowering or band bending", "the k-mesh is shifted to leave out the zone's centre, so states at a band's very edge aren't sampled; a negative barrier means that the Fermi level lies in the band, and its size is rough", "VASP supplied the band edges' small steps from the k-mesh to the true extrema, and the spin–orbit shift"], "electron_barrier_eV": 0.48, "hole_barrier_eV": 1.74, "hse06_band_gap_eV": 2.22, "interface_energy_J_per_m2": 1.67, "interface_energy_with_no_reservoir_J_per_m2": 2.21, "values_are": "means over the cells", "cells_without_a_result": 0, "barrier_standard_error_eV": 0.19, "barrier_standard_error_is": "from the difference between a cell's two interfaces", "chemical_potentials_against_the_elements_eV": {"Si": -0.36, "C": -0.36, "Y": -0.94, "Au": -0.94}, "cells": [{"contact_face": "(110)", "contact_strains_percent": [5.2, -0.8], "area_angstrom2": 56.9, "formula": "C54Au18Si60Y18", "electron_barrier_eV": 0.51, "hole_barrier_eV": 1.71, "interface_energy_J_per_m2": 1.7, "k_mesh": [4, 4, 1], "largest_force_eV_per_angstrom": 0.074, "relaxation_settled": true, "thickest_mixed_layer_angstrom": 0.0, "contact_atoms": 36, "contact_atoms_over_3.6_angstrom_from_the_semiconductors": 24, "structure_from_the_learned_potential": {"lattice_angstrom": [[6.157, 0.0, 0.0], [0.0, 9.236, 0.0], [-0.38, -0.071, 36.534]], "species": ["Au", "Y", "Y", "Au", "Au", "Y", "Au", "Au", "Au", "Y", "Y", "Y", "Si", "Si", "Si", "Si", "Si", "Si", "C", "C", "C", "C", "C", "C", "Si", "Si", "Si", "Si", "Si", "Si", "C", "C", "C", "C", "C", "C", "Si", "Si", "Si", "Si", "Si", "Si", "C", "C", "C", "C", "C", "C", "Si", "Si", "Si", "Si", "Si", "Si", "C", "C", "C", "C", "C", "C", "Si", "Si", "Si", "Si", "Si", "Si", "C", "C", "C", "C", "C", "C", "Si", "Si", "Si", "Si", "Si", "Si", "C", "C", "C", "C", "C", "C", "Si", "Si", "Si", "Si", "Si", "Si", "C", "C", "C", "C", "C", "C", "Si", "Si", "Si", "Si", "Si", "Si", "C", "C", "C", "C", "C", "C", "Si", "Si", "Si", "Si", "Si", "Si", "C", "C", "C", "C", "C", "C", "Si", "Si", "Si", "Si", "Si", "Si", "Au", "Y", "Au", "Au", "Y", "Y", "Y", "Y", "Y", "Au", "Au", "Au", "Y", "Y", "Y", "Au", "Au", "Au", "Y", "Y", "Y", "Au", "Au", "Au"], "cartesian_positions_angstrom": [[6.172, 1.543, -15.168], [4.998, 7.675, -15.162], [1.126, 4.625, -15.152], [1.997, 7.59, -14.93], [4.144, 4.63, -14.916], [3.1, 1.55, -14.93], [-0.02, 6.158, -12.971], [3.93, 9.024, -12.663], [2.248, 3.288, -12.653], [0.74, 9.166, -12.587], [5.454, 3.129, -12.54], [3.074, 6.154, -12.192], [4.933, 7.795, -10.371], [1.229, 4.531, -10.367], [4.31, 1.49, -10.34], [1.833, 1.592, -10.339], [4.864, 4.625, -10.277], [1.289, 7.705, -10.281], [4.62, 6.205, -9.308], [1.534, 6.123, -9.309], [4.624, 3.059, -9.255], [1.534, 0.028, -9.249], [1.537, 3.075, -9.216], [4.62, 0.011, -9.216], [3.078, 6.162, -8.211], [6.157, 6.162, -8.174], [3.083, 3.092, -8.167], [3.075, 9.228, -8.165], [0.002, 0.037, -8.156], [6.155, 3.049, -8.158], [3.068, 7.682, -7.095], [3.087, 4.639, -7.097], [0.004, 7.703, -7.092], [6.153, 4.619, -7.093], [3.08, 1.543, -7.082], [-0.001, 1.543, -7.05], [4.615, 7.693, -5.998], [1.542, 4.625, -5.998], [1.538, 7.694, -5.99], [4.618, 4.625, -5.992], [1.545, 1.542, -5.982], [4.613, 1.541, -5.981], [1.541, 3.085, -4.903], [1.538, 6.157, -4.903], [1.541, -0.001, -4.901], [4.615, 3.085, -4.901], [4.618, 6.16, -4.902], [4.615, -0.004, -4.903], [3.079, 0.0, -3.81], [3.079, 3.079, -3.81], [3.079, 6.157, -3.81], [6.157, 0.0, -3.81], [6.157, 3.079, -3.81], [6.157, 6.157, -3.81], [3.079, 1.539, -2.721], [3.079, 4.618, -2.721], [3.079, 7.696, -2.721], [6.157, 1.539, -2.721], [6.157, 4.618, -2.721], [6.157, 7.696, -2.721], [4.618, 7.696, -1.633], [4.618, 1.539, -1.633], [4.618, 4.618, -1.633], [1.539, 7.696, -1.633], [1.539, 1.539, -1.633], [1.539, 4.618, -1.633], [4.618, 0.0, -0.544], [4.618, 3.079, -0.544], [4.618, 6.157, -0.544], [1.539, 0.0, -0.544], [1.539, 3.079, -0.544], [1.539, 6.157, -0.544], [0.0, 6.157, 0.544], [0.0, 0.0, 0.544], [0.0, 3.079, 0.544], [3.079, 6.157, 0.544], [3.079, 0.0, 0.544], [3.079, 3.079, 0.544], [0.0, 7.696, 1.633], [0.0, 1.539, 1.633], [0.0, 4.618, 1.633], [3.079, 7.696, 1.633], [3.079, 1.539, 1.633], [3.079, 4.618, 1.633], [1.539, 4.618, 2.721], [1.539, 7.696, 2.721], [1.539, 1.539, 2.721], [4.618, 4.618, 2.721], [4.618, 7.696, 2.721], [4.618, 1.539, 2.721], [1.539, 6.157, 3.81], [1.539, 0.0, 3.81], [1.539, 3.079, 3.81], [4.618, 6.157, 3.81], [4.618, 0.0, 3.81], [4.618, 3.079, 3.81], [3.082, 3.076, 4.895], [3.08, 6.161, 4.899], [3.081, -0.004, 4.9], [6.155, 3.079, 4.896], [6.156, 6.158, 4.902], [6.156, -0.008, 4.9], [3.078, 4.62, 5.981], [0.0, 1.533, 5.98], [3.085, 1.534, 5.988], [6.151, 4.621, 5.995], [3.081, 7.696, 6.005], [6.156, 7.691, 6.012], [1.535, 1.542, 7.057], [1.547, 4.61, 7.064], [4.63, 1.535, 7.074], [4.604, 4.615, 7.079], [1.544, 7.692, 7.098], [4.616, 7.693, 7.105], [1.538, 3.074, 8.137], [4.617, 3.072, 8.153], [1.54, 0.014, 8.161], [1.552, 6.138, 8.173], [4.644, -0.001, 8.197], [4.584, 6.153, 8.203], [3.073, 2.938, 9.232], [6.161, 3.199, 9.239], [6.161, 6.014, 9.25], [3.073, 0.173, 9.256], [0.044, 0.048, 9.301], [3.046, 6.103, 9.333], [5.86, 1.668, 11.27], [4.71, 7.735, 11.274], [3.409, 4.456, 11.26], [1.711, 7.689, 11.394], [0.466, 4.692, 11.717], [2.612, 1.524, 11.76], [0.546, 9.009, 13.952], [2.857, 6.116, 13.899], [4.891, 2.92, 14.041], [5.827, 6.132, 14.239], [3.675, 9.086, 14.081], [1.845, 3.291, 14.096], [0.682, 4.555, 16.549], [2.617, 1.478, 16.408], [4.693, 7.673, 16.602], [3.769, 4.568, 16.409], [5.712, 1.359, 16.581], [1.627, 7.534, 16.43], [4.705, 3.038, 18.99], [0.756, 9.097, 19.048], [2.728, 6.037, 18.967], [1.606, 2.808, 18.99], [3.828, 9.413, 18.989], [5.812, 6.13, 18.967]]}, "structure_relaxed_in_r2scan": {"lattice_angstrom": [[6.157, 0.0, 0.0], [0.0, 9.236, 0.0], [-0.38, -0.077, 36.473]], "species": ["Au", "Y", "Y", "Au", "Au", "Y", "Au", "Au", "Au", "Y", "Y", "Y", "Si", "Si", "Si", "Si", "Si", "Si", "C", "C", "C", "C", "C", "C", "Si", "Si", "Si", "Si", "Si", "Si", "C", "C", "C", "C", "C", "C", "Si", "Si", "Si", "Si", "Si", "Si", "C", "C", "C", "C", "C", "C", "Si", "Si", "Si", "Si", "Si", "Si", "C", "C", "C", "C", "C", "C", "Si", "Si", "Si", "Si", "Si", "Si", "C", "C", "C", "C", "C", "C", "Si", "Si", "Si", "Si", "Si", "Si", "C", "C", "C", "C", "C", "C", "Si", "Si", "Si", "Si", "Si", "Si", "C", "C", "C", "C", "C", "C", "Si", "Si", "Si", "Si", "Si", "Si", "C", "C", "C", "C", "C", "C", "Si", "Si", "Si", "Si", "Si", "Si", "C", "C", "C", "C", "C", "C", "Si", "Si", "Si", "Si", "Si", "Si", "Au", "Y", "Au", "Au", "Y", "Y", "Y", "Y", "Y", "Au", "Au", "Au", "Y", "Y", "Y", "Au", "Au", "Au", "Y", "Y", "Y", "Au", "Au", "Au"], "cartesian_positions_angstrom": [[6.184, 1.55, -15.153], [5.004, 7.709, -15.168], [1.1, 4.608, -15.155], [2.001, 7.545, -14.944], [4.124, 4.607, -14.901], [3.106, 1.56, -14.896], [-0.017, 6.168, -13.01], [3.936, 8.957, -12.608], [2.243, 3.372, -12.611], [0.746, 9.164, -12.578], [5.442, 3.133, -12.521], [3.081, 6.161, -12.261], [4.945, 7.801, -10.376], [1.218, 4.518, -10.378], [4.33, 1.492, -10.35], [1.812, 1.578, -10.356], [4.84, 4.626, -10.296], [1.314, 7.7, -10.3], [4.628, 6.207, -9.309], [1.53, 6.114, -9.312], [4.611, 3.07, -9.248], [1.547, 0.01, -9.24], [1.527, 3.066, -9.228], [4.628, 0.013, -9.223], [3.078, 6.16, -8.22], [6.158, 6.159, -8.173], [3.069, 3.093, -8.171], [3.086, 9.221, -8.167], [0.009, 0.036, -8.16], [6.148, 3.043, -8.162], [3.073, 7.679, -7.09], [3.084, 4.636, -7.094], [0.008, 7.702, -7.088], [6.15, 4.614, -7.09], [3.079, 1.541, -7.083], [-0.001, 1.54, -7.046], [4.618, 7.69, -5.998], [1.54, 4.624, -5.999], [1.541, 7.693, -5.991], [4.616, 4.622, -5.993], [1.546, 1.541, -5.984], [4.611, 1.54, -5.983], [1.542, 3.084, -4.901], [1.538, 6.156, -4.899], [1.542, -0.002, -4.898], [4.615, 3.082, -4.898], [4.619, 6.157, -4.899], [4.615, -0.005, -4.901], [3.079, 0.0, -3.81], [3.079, 3.079, -3.81], [3.079, 6.157, -3.81], [6.157, 0.0, -3.81], [6.157, 3.079, -3.81], [6.157, 6.157, -3.81], [3.079, 1.539, -2.721], [3.079, 4.618, -2.721], [3.079, 7.696, -2.721], [6.157, 1.539, -2.721], [6.157, 4.618, -2.721], [6.157, 7.696, -2.721], [4.618, 7.696, -1.633], [4.618, 1.539, -1.633], [4.618, 4.618, -1.633], [1.539, 7.696, -1.633], [1.539, 1.539, -1.633], [1.539, 4.618, -1.633], [4.618, 0.0, -0.544], [4.618, 3.079, -0.544], [4.618, 6.157, -0.544], [1.539, 0.0, -0.544], [1.539, 3.079, -0.544], [1.539, 6.157, -0.544], [0.0, 6.157, 0.544], [0.0, 0.0, 0.544], [0.0, 3.079, 0.544], [3.079, 6.157, 0.544], [3.079, 0.0, 0.544], [3.079, 3.079, 0.544], [0.0, 7.696, 1.633], [0.0, 1.539, 1.633], [0.0, 4.618, 1.633], [3.079, 7.696, 1.633], [3.079, 1.539, 1.633], [3.079, 4.618, 1.633], [1.539, 4.618, 2.721], [1.539, 7.696, 2.721], [1.539, 1.539, 2.721], [4.618, 4.618, 2.721], [4.618, 7.696, 2.721], [4.618, 1.539, 2.721], [1.539, 6.157, 3.81], [1.539, 0.0, 3.81], [1.539, 3.079, 3.81], [4.618, 6.157, 3.81], [4.618, 0.0, 3.81], [4.618, 3.079, 3.81], [3.08, 3.076, 4.897], [3.078, 6.164, 4.901], [3.079, -0.003, 4.903], [6.156, 3.083, 4.899], [6.157, 6.161, 4.905], [6.158, -0.007, 4.903], [3.078, 4.621, 5.975], [0.0, 1.536, 5.976], [3.082, 1.535, 5.986], [6.154, 4.625, 5.992], [3.076, 7.699, 6.005], [6.159, 7.693, 6.012], [1.533, 1.542, 7.063], [1.55, 4.616, 7.068], [4.63, 1.546, 7.07], [4.602, 4.616, 7.076], [1.543, 7.695, 7.117], [4.613, 7.698, 7.103], [1.541, 3.077, 8.13], [4.618, 3.08, 8.15], [1.537, 0.022, 8.185], [1.552, 6.135, 8.195], [4.63, 0.01, 8.18], [4.592, 6.156, 8.192], [3.07, 2.931, 9.236], [6.169, 3.226, 9.239], [6.15, 5.966, 9.259], [3.085, 0.213, 9.268], [0.016, 0.048, 9.315], [3.062, 6.108, 9.352], [5.864, 1.7, 11.255], [4.723, 7.746, 11.297], [3.395, 4.442, 11.251], [1.7, 7.626, 11.479], [0.388, 4.701, 11.745], [2.615, 1.518, 11.767], [0.568, 9.002, 13.972], [2.867, 6.132, 13.878], [4.876, 2.89, 14.041], [5.845, 6.128, 14.308], [3.705, 9.102, 14.121], [1.831, 3.341, 14.065], [0.691, 4.534, 16.564], [2.618, 1.491, 16.4], [4.675, 7.674, 16.617], [3.776, 4.599, 16.396], [5.71, 1.302, 16.56], [1.614, 7.459, 16.425], [4.71, 3.042, 18.944], [0.782, 9.081, 19.001], [2.734, 6.002, 18.959], [1.621, 2.769, 18.989], [3.833, 9.476, 18.986], [5.828, 6.144, 18.925]]}}, {"contact_face": "(210)", "contact_strains_percent": [5.2, -5.9], "area_angstrom2": 56.9, "formula": "C54Au14Si59Y15", "electron_barrier_eV": 0.69, "hole_barrier_eV": 1.53, "interface_energy_J_per_m2": 1.7, "rough_electron_barriers_at_the_semiconductors_upper_and_lower_faces_from_the_field_in_its_middle_eV": [0.13, 1.24], "k_mesh": [4, 4, 1], "largest_force_eV_per_angstrom": 0.083, "relaxation_settled": true, "thickest_mixed_layer_angstrom": 0.4, "contact_atoms": 29, "contact_atoms_over_3.6_angstrom_from_the_semiconductors": 15, "structure_from_the_learned_potential": {"lattice_angstrom": [[3.079, 6.157, 0.0], [-6.157, 6.157, 0.0], [0.56, -2.149, 33.236]], "species": ["Y", "Y", "Au", "Au", "Y", "Y", "Au", "Au", "Y", "Y", "Si", "Si", "Si", "Si", "C", "C", "C", "C", "C", "C", "Si", "Si", "Si", "Si", "Si", "Si", "C", "C", "C", "C", "C", "C", "Si", "Si", "Si", "Si", "Si", "Si", "C", "C", "C", "C", "C", "C", "Si", "Si", "Si", "Si", "Si", "Si", "C", "C", "C", "C", "C", "C", "Si", "Si", "Si", "Si", "Si", "Si", "C", "C", "C", "C", "C", "C", "Si", "Si", "Si", "Si", "Si", "Si", "C", "C", "C", "C", "C", "C", "Si", "Si", "Si", "Si", "Si", "Si", "C", "C", "C", "C", "C", "C", "Si", "Si", "Si", "Si", "Si", "Si", "C", "C", "C", "C", "C", "C", "Si", "Si", "Si", "Si", "Si", "Si", "C", "C", "C", "C", "C", "C", "Si", "Si", "Si", "Si", "Si", "Si", "Y", "Si", "Au", "Y", "Au", "Y", "Au", "Au", "Y", "Y", "Au", "Au", "Y", "Y", "Au", "Au", "Y", "Y", "Au", "Au"], "cartesian_positions_angstrom": [[-0.003, 2.19, -14.868], [1.627, 5.135, -14.524], [-4.665, 5.924, -13.833], [-3.275, 8.727, -13.796], [-1.556, 6.432, -13.104], [-0.452, 9.602, -12.715], [1.635, 7.343, -12.586], [-0.381, 3.936, -12.501], [-4.735, 7.604, -11.047], [1.972, 4.775, -10.91], [-1.742, 4.588, -10.346], [-1.306, 7.701, -10.31], [-4.294, 4.598, -10.248], [1.171, 7.728, -10.222], [-4.599, 9.227, -9.364], [-1.543, 6.143, -9.267], [-4.631, 6.105, -9.249], [-1.546, 3.104, -9.224], [1.524, 6.242, -9.202], [-1.53, 9.217, -9.212], [0.082, 3.08, -8.256], [-3.149, 9.237, -8.229], [-3.105, 6.181, -8.179], [-0.004, 0.014, -8.174], [0.015, 6.131, -8.162], [-3.07, 3.084, -8.099], [-3.087, 7.71, -7.086], [0.016, 1.556, -7.092], [-3.091, 10.774, -7.088], [0.006, 4.597, -7.087], [-3.075, 4.641, -7.062], [-0.011, 7.682, -7.057], [-1.527, 1.54, -5.996], [-1.552, 10.781, -5.994], [1.54, 4.614, -5.993], [-4.619, 7.705, -5.991], [-1.551, 7.7, -5.987], [-1.53, 4.617, -5.991], [-1.538, 3.078, -4.897], [-1.539, 6.158, -4.896], [-1.543, 9.241, -4.897], [-4.62, 6.162, -4.897], [1.54, 3.081, -4.891], [1.541, 6.157, -4.898], [3.079, 6.157, -3.81], [0.0, 3.079, -3.81], [0.0, 6.157, -3.81], [0.0, 9.236, -3.81], [-3.079, 6.157, -3.81], [-3.079, 9.236, -3.81], [0.0, 1.539, -2.721], [0.0, 4.618, -2.721], [0.0, 7.696, -2.721], [-3.079, 4.618, -2.721], [-3.079, 7.696, -2.721], [-3.079, 10.775, -2.721], [-1.539, 10.775, -1.633], [-4.618, 7.696, -1.633], [1.539, 4.618, -1.633], [1.539, 7.696, -1.633], [-1.539, 4.618, -1.633], [-1.539, 7.696, -1.633], [-4.618, 6.157, -0.544], [1.539, 3.079, -0.544], [1.539, 6.157, -0.544], [-1.539, 3.079, -0.544], [-1.539, 6.157, -0.544], [-1.539, 9.236, -0.544], [0.0, 9.236, 0.544], [-3.079, 6.157, 0.544], [-3.079, 9.236, 0.544], [3.079, 6.157, 0.544], [0.0, 3.079, 0.544], [0.0, 6.157, 0.544], [-3.079, 4.618, 1.633], [-3.079, 7.696, 1.633], [-3.079, 10.775, 1.633], [0.0, 1.539, 1.633], [0.0, 4.618, 1.633], [0.0, 7.696, 1.633], [1.539, 7.696, 2.721], [-1.539, 4.618, 2.721], [-1.539, 7.696, 2.721], [-1.539, 10.775, 2.721], [-4.618, 7.696, 2.721], [1.539, 4.618, 2.721], [-1.539, 3.079, 3.81], [-1.539, 6.157, 3.81], [-1.539, 9.236, 3.81], [-4.618, 6.157, 3.81], [1.539, 3.079, 3.81], [1.539, 6.157, 3.81], [3.078, 6.161, 4.903], [0.005, 3.061, 4.895], [0.004, 6.155, 4.889], [-0.002, 9.227, 4.887], [-3.082, 6.17, 4.89], [-3.08, 9.236, 4.902], [-3.087, 4.624, 5.953], [0.014, 4.601, 5.965], [0.005, 7.688, 5.99], [-3.086, 7.705, 6.017], [-3.084, 10.782, 6.007], [0.004, 1.529, 6.03], [-1.54, 4.6, 6.998], [-4.6, 4.633, 7.058], [-1.524, 7.69, 7.084], [1.523, 4.614, 7.083], [1.523, 7.683, 7.107], [-4.613, 7.7, 7.122], [-1.526, 6.118, 8.078], [-1.565, 3.081, 8.123], [-1.489, 9.247, 8.137], [-4.585, 6.175, 8.231], [1.486, 6.14, 8.213], [1.517, 3.073, 8.238], [-3.005, 9.579, 9.13], [-3.104, 12.033, 9.211], [-2.97, 5.795, 9.215], [-0.109, 3.353, 9.254], [-3.055, 3.402, 9.225], [-0.09, 5.829, 9.259], [-4.526, 7.786, 10.707], [-2.911, 10.633, 11.25], [-1.731, 6.9, 11.172], [1.399, 7.202, 11.564], [-0.519, 9.523, 11.607], [-0.759, 4.368, 12.043], [1.873, 4.694, 13.329], [0.564, 1.969, 13.416], [-4.256, 5.523, 13.645], [-2.356, 8.483, 13.706], [-1.228, 5.973, 14.646], [-2.397, 3.154, 14.27], [0.375, 3.694, 15.751], [1.787, 6.802, 15.311], [-4.083, 7.427, 16.063], [-2.718, 10.346, 16.058], [-2.783, 4.73, 16.881], [-1.154, 7.791, 17.089], [-1.385, 2.292, 17.949], [0.736, 5.584, 18.049]]}, "structure_relaxed_in_r2scan": {"lattice_angstrom": [[3.079, 6.157, 0.0], [-6.157, 6.157, 0.0], [0.664, -2.03, 33.21]], "species": ["Y", "Y", "Au", "Au", "Y", "Y", "Au", "Au", "Y", "Y", "Si", "Si", "Si", "Si", "C", "C", "C", "C", "C", "C", "Si", "Si", "Si", "Si", "Si", "Si", "C", "C", "C", "C", "C", "C", "Si", "Si", "Si", "Si", "Si", "Si", "C", "C", "C", "C", "C", "C", "Si", "Si", "Si", "Si", "Si", "Si", "C", "C", "C", "C", "C", "C", "Si", "Si", "Si", "Si", "Si", "Si", "C", "C", "C", "C", "C", "C", "Si", "Si", "Si", "Si", "Si", "Si", "C", "C", "C", "C", "C", "C", "Si", "Si", "Si", "Si", "Si", "Si", "C", "C", "C", "C", "C", "C", "Si", "Si", "Si", "Si", "Si", "Si", "C", "C", "C", "C", "C", "C", "Si", "Si", "Si", "Si", "Si", "Si", "C", "C", "C", "C", "C", "C", "Si", "Si", "Si", "Si", "Si", "Si", "Y", "Si", "Au", "Y", "Au", "Y", "Au", "Au", "Y", "Y", "Au", "Au", "Y", "Y", "Au", "Au", "Y", "Y", "Au", "Au"], "cartesian_positions_angstrom": [[0.007, 2.198, -14.885], [1.679, 5.14, -14.505], [-4.61, 5.939, -13.785], [-3.342, 8.644, -13.803], [-1.557, 6.406, -13.116], [-0.448, 9.556, -12.656], [1.71, 7.331, -12.558], [-0.376, 3.943, -12.49], [-4.717, 7.562, -11.03], [2.014, 4.76, -10.852], [-1.728, 4.606, -10.339], [-1.337, 7.691, -10.316], [-4.29, 4.606, -10.249], [1.21, 7.724, -10.22], [-4.602, 9.214, -9.354], [-1.544, 6.142, -9.251], [-4.622, 6.095, -9.231], [-1.554, 3.11, -9.23], [1.512, 6.239, -9.189], [-1.522, 9.21, -9.222], [0.068, 3.078, -8.243], [-3.135, 9.233, -8.22], [-3.102, 6.181, -8.159], [-0.005, 0.014, -8.162], [0.004, 6.129, -8.145], [-3.075, 3.081, -8.098], [-3.085, 7.711, -7.077], [0.014, 1.556, -7.085], [-3.085, 10.77, -7.085], [0.002, 4.595, -7.079], [-3.074, 4.634, -7.056], [-0.01, 7.684, -7.049], [-1.526, 1.538, -5.991], [-1.551, 10.777, -5.989], [1.542, 4.612, -5.995], [-4.621, 7.707, -5.989], [-1.551, 7.701, -5.983], [-1.53, 4.614, -5.985], [-1.538, 3.077, -4.893], [-1.539, 6.158, -4.893], [-1.542, 9.238, -4.891], [-4.62, 6.161, -4.896], [1.54, 3.083, -4.889], [1.542, 6.153, -4.897], [3.079, 6.157, -3.81], [0.0, 3.079, -3.81], [0.0, 6.157, -3.81], [0.0, 9.236, -3.81], [-3.079, 6.157, -3.81], [-3.079, 9.236, -3.81], [0.0, 1.539, -2.721], [0.0, 4.618, -2.721], [0.0, 7.696, -2.721], [-3.079, 4.618, -2.721], [-3.079, 7.696, -2.721], [-3.079, 10.775, -2.721], [-1.539, 10.775, -1.633], [-4.618, 7.696, -1.633], [1.539, 4.618, -1.633], [1.539, 7.696, -1.633], [-1.539, 4.618, -1.633], [-1.539, 7.696, -1.633], [-4.618, 6.157, -0.544], [1.539, 3.079, -0.544], [1.539, 6.157, -0.544], [-1.539, 3.079, -0.544], [-1.539, 6.157, -0.544], [-1.539, 9.236, -0.544], [0.0, 9.236, 0.544], [-3.079, 6.157, 0.544], [-3.079, 9.236, 0.544], [3.079, 6.157, 0.544], [0.0, 3.079, 0.544], [0.0, 6.157, 0.544], [-3.079, 4.618, 1.633], [-3.079, 7.696, 1.633], [-3.079, 10.775, 1.633], [0.0, 1.539, 1.633], [0.0, 4.618, 1.633], [0.0, 7.696, 1.633], [1.539, 7.696, 2.721], [-1.539, 4.618, 2.721], [-1.539, 7.696, 2.721], [-1.539, 10.775, 2.721], [-4.618, 7.696, 2.721], [1.539, 4.618, 2.721], [-1.539, 3.079, 3.81], [-1.539, 6.157, 3.81], [-1.539, 9.236, 3.81], [-4.618, 6.157, 3.81], [1.539, 3.079, 3.81], [1.539, 6.157, 3.81], [3.077, 6.161, 4.9], [0.003, 3.064, 4.893], [0.004, 6.156, 4.89], [-0.001, 9.231, 4.892], [-3.081, 6.168, 4.89], [-3.08, 9.229, 4.901], [-3.092, 4.629, 5.96], [0.012, 4.604, 5.959], [0.005, 7.692, 5.99], [-3.086, 7.697, 6.013], [-3.085, 10.778, 5.99], [-0.002, 1.531, 6.018], [-1.536, 4.608, 7.004], [-4.614, 4.632, 7.054], [-1.528, 7.688, 7.082], [1.524, 4.611, 7.063], [1.526, 7.685, 7.108], [-4.621, 7.697, 7.116], [-1.518, 6.126, 8.087], [-1.556, 3.088, 8.124], [-1.518, 9.257, 8.127], [-4.619, 6.161, 8.229], [1.504, 6.119, 8.19], [1.525, 3.09, 8.216], [-3.014, 9.446, 9.192], [-3.13, 12.14, 9.279], [-2.985, 5.838, 9.221], [-0.088, 3.357, 9.258], [-3.074, 3.392, 9.215], [-0.066, 5.87, 9.282], [-4.523, 7.783, 10.803], [-2.93, 10.658, 11.218], [-1.75, 6.869, 11.258], [1.359, 7.322, 11.699], [-0.478, 9.653, 11.593], [-0.562, 4.393, 12.007], [1.978, 4.715, 13.353], [0.685, 2.013, 13.483], [-4.129, 5.586, 13.638], [-2.156, 8.557, 13.77], [-1.249, 5.964, 14.658], [-2.19, 3.2, 14.179], [0.448, 3.752, 15.821], [1.903, 6.847, 15.33], [-3.902, 7.523, 16.057], [-2.649, 10.408, 16.029], [-2.776, 4.736, 16.826], [-1.069, 7.752, 17.137], [-1.383, 2.37, 17.977], [0.941, 5.675, 18.081]]}}, {"contact_face": "(100)", "contact_strains_percent": [-4.0, -4.0], "area_angstrom2": 47.4, "formula": "C45Au12Si50Y16", "electron_barrier_eV": 0.25, "hole_barrier_eV": 1.97, "interface_energy_J_per_m2": 1.62, "k_mesh": [4, 4, 1], "largest_force_eV_per_angstrom": 0.048, "relaxation_settled": true, "thickest_mixed_layer_angstrom": 0.0, "contact_atoms": 28, "contact_atoms_over_3.6_angstrom_from_the_semiconductors": 20, "structure_from_the_learned_potential": {"lattice_angstrom": [[3.079, 6.157, 0.0], [-6.157, 3.079, 0.0], [1.7, 1.612, 35.469]], "species": ["Au", "Au", "Au", "Au", "Y", "Y", "Y", "Y", "Si", "Si", "Si", "Si", "Si", "C", "C", "C", "C", "C", "Si", "Si", "Si", "Si", "Si", "C", "C", "C", "C", "C", "Si", "Si", "Si", "Si", "Si", "C", "C", "C", "C", "C", "Si", "Si", "Si", "Si", "Si", "C", "C", "C", "C", "C", "Si", "Si", "Si", "Si", "Si", "C", "C", "C", "C", "C", "Si", "Si", "Si", "Si", "Si", "C", "C", "C", "C", "C", "Si", "Si", "Si", "Si", "Si", "C", "C", "C", "C", "C", "Si", "Si", "Si", "Si", "Si", "C", "C", "C", "C", "C", "Si", "Si", "Si", "Si", "Si", "C", "C", "C", "C", "C", "Si", "Si", "Si", "Si", "Si", "Y", "Y", "Y", "Y", "Au", "Au", "Au", "Au", "Y", "Y", "Y", "Y", "Au", "Au", "Au", "Au", "Y", "Y", "Y", "Y"], "cartesian_positions_angstrom": [[-1.391, 5.712, -14.888], [0.148, 1.486, -14.722], [1.455, 4.504, -14.521], [-3.024, 3.108, -14.276], [0.174, 6.715, -12.743], [-3.256, 5.692, -12.718], [-0.528, 3.249, -12.44], [-5.666, 2.964, -12.326], [1.524, 4.619, -10.429], [-1.769, 4.719, -10.324], [-1.296, 7.595, -10.324], [-1.753, 1.488, -10.316], [-4.396, 4.694, -10.308], [-4.624, 3.074, -9.336], [-1.539, 3.094, -9.326], [1.536, 6.12, -9.246], [1.541, 3.13, -9.235], [-1.538, 6.16, -9.172], [-3.072, 9.232, -8.195], [-0.01, 3.089, -8.189], [-3.079, 3.084, -8.195], [0.006, 6.13, -8.129], [-3.083, 6.195, -8.128], [-0.002, 1.54, -7.113], [-3.073, 1.549, -7.095], [-3.088, 4.618, -7.093], [-3.074, 7.724, -7.066], [-0.004, 4.6, -7.066], [-4.625, 4.618, -5.997], [-1.535, 1.544, -5.998], [-1.533, 7.705, -5.985], [-1.546, 4.613, -5.985], [1.539, 4.62, -5.979], [-4.618, 3.084, -4.902], [1.54, 3.077, -4.904], [1.537, 6.164, -4.904], [-1.54, 3.076, -4.902], [-1.54, 6.159, -4.906], [0.0, 6.157, -3.81], [-3.079, 3.079, -3.81], [-3.079, 6.157, -3.81], [0.0, 0.0, -3.81], [0.0, 3.079, -3.81], [-3.079, 1.539, -2.721], [-3.079, 4.618, -2.721], [-3.079, 7.696, -2.721], [0.0, 1.539, -2.721], [0.0, 4.618, -2.721], [1.539, 4.618, -1.633], [-1.539, 1.539, -1.633], [-1.539, 4.618, -1.633], [-1.539, 7.696, -1.633], [-4.618, 4.618, -1.633], [1.539, 6.157, -0.544], [-1.539, 3.079, -0.544], [-1.539, 6.157, -0.544], [-4.618, 3.079, -0.544], [1.539, 3.079, -0.544], [-3.079, 6.157, 0.544], [0.0, 0.0, 0.544], [0.0, 3.079, 0.544], [0.0, 6.157, 0.544], [-3.079, 3.079, 0.544], [-3.079, 7.696, 1.633], [0.0, 1.539, 1.633], [0.0, 4.618, 1.633], [-3.079, 1.539, 1.633], [-3.079, 4.618, 1.633], [-1.539, 4.618, 2.721], [-1.539, 7.696, 2.721], [-4.618, 4.618, 2.721], [1.539, 4.618, 2.721], [-1.539, 1.539, 2.721], [-1.539, 6.157, 3.81], [-4.618, 3.079, 3.81], [1.539, 3.079, 3.81], [1.539, 6.157, 3.81], [-1.539, 3.079, 3.81], [-0.005, 3.083, 4.893], [-0.001, 6.161, 4.902], [-3.076, 3.07, 4.903], [-3.073, 6.148, 4.893], [0.0, -0.002, 4.888], [-0.023, 1.542, 5.974], [-3.057, 7.69, 5.975], [-3.075, 4.607, 5.999], [-0.005, 4.623, 5.999], [0.004, 7.693, 6.018], [-4.651, 4.612, 7.036], [1.569, 4.623, 7.037], [-1.54, 4.614, 7.1], [-1.53, 1.542, 7.101], [-1.543, 7.681, 7.096], [1.541, 3.079, 8.079], [-4.663, 3.076, 8.138], [1.578, 6.153, 8.158], [-1.529, 3.068, 8.241], [-1.547, 6.152, 8.234], [-3.149, 3.291, 9.202], [0.056, 5.934, 9.233], [0.106, 3.327, 9.23], [-3.172, 5.942, 9.235], [-3.072, 9.195, 9.333], [-1.442, 2.037, 11.218], [-1.699, 7.126, 11.409], [-4.208, 4.402, 11.56], [1.006, 4.76, 11.673], [-1.568, 4.551, 13.11], [-2.989, 9.045, 13.456], [0.292, 7.244, 13.612], [-4.208, 6.166, 13.791], [1.068, 5.235, 15.562], [-1.972, 6.736, 15.371], [-0.504, 2.236, 15.116], [-3.607, 3.602, 15.144], [-2.796, 1.567, 17.214], [-5.752, 3.039, 17.177], [-1.448, 4.364, 17.176], [-4.302, 5.755, 17.129], [1.0, 5.178, 18.957], [-2.075, 6.803, 18.949], [-0.459, 2.185, 19.002], [-3.563, 3.69, 19.352]]}, "structure_relaxed_in_r2scan": {"lattice_angstrom": [[3.079, 6.157, 0.0], [-6.157, 3.079, 0.0], [1.653, 1.669, 35.458]], "species": ["Au", "Au", "Au", "Au", "Y", "Y", "Y", "Y", "Si", "Si", "Si", "Si", "Si", "C", "C", "C", "C", "C", "Si", "Si", "Si", "Si", "Si", "C", "C", "C", "C", "C", "Si", "Si", "Si", "Si", "Si", "C", "C", "C", "C", "C", "Si", "Si", "Si", "Si", "Si", "C", "C", "C", "C", "C", "Si", "Si", "Si", "Si", "Si", "C", "C", "C", "C", "C", "Si", "Si", "Si", "Si", "Si", "C", "C", "C", "C", "C", "Si", "Si", "Si", "Si", "Si", "C", "C", "C", "C", "C", "Si", "Si", "Si", "Si", "Si", "C", "C", "C", "C", "C", "Si", "Si", "Si", "Si", "Si", "C", "C", "C", "C", "C", "Si", "Si", "Si", "Si", "Si", "Y", "Y", "Y", "Y", "Au", "Au", "Au", "Au", "Y", "Y", "Y", "Y", "Au", "Au", "Au", "Au", "Y", "Y", "Y", "Y"], "cartesian_positions_angstrom": [[-1.336, 5.537, -14.863], [0.282, 1.478, -14.788], [1.463, 4.529, -14.43], [-3.087, 3.157, -14.215], [0.132, 6.792, -12.752], [-3.272, 5.7, -12.69], [-0.575, 3.305, -12.575], [-5.696, 2.962, -12.338], [1.518, 4.604, -10.427], [-1.697, 4.707, -10.336], [-1.318, 7.598, -10.335], [-1.747, 1.498, -10.336], [-4.405, 4.68, -10.319], [-4.623, 3.068, -9.322], [-1.54, 3.088, -9.304], [1.536, 6.128, -9.248], [1.539, 3.106, -9.226], [-1.536, 6.158, -9.172], [-3.076, 9.23, -8.194], [-0.008, 3.079, -8.185], [-3.079, 3.08, -8.189], [0.011, 6.131, -8.134], [-3.085, 6.187, -8.134], [-0.001, 1.535, -7.099], [-3.072, 1.544, -7.084], [-3.086, 4.615, -7.084], [-3.074, 7.716, -7.063], [-0.004, 4.6, -7.063], [-4.624, 4.616, -5.994], [-1.534, 1.541, -5.993], [-1.535, 7.703, -5.985], [-1.544, 4.612, -5.985], [1.539, 4.618, -5.981], [-4.618, 3.081, -4.898], [1.541, 3.076, -4.9], [1.537, 6.16, -4.9], [-1.539, 3.076, -4.898], [-1.54, 6.158, -4.902], [0.0, 6.157, -3.81], [-3.079, 3.079, -3.81], [-3.079, 6.157, -3.81], [0.0, 0.0, -3.81], [0.0, 3.079, -3.81], [-3.079, 1.539, -2.721], [-3.079, 4.618, -2.721], [-3.079, 7.696, -2.721], [0.0, 1.539, -2.721], [0.0, 4.618, -2.721], [1.539, 4.618, -1.633], [-1.539, 1.539, -1.633], [-1.539, 4.618, -1.633], [-1.539, 7.696, -1.633], [-4.618, 4.618, -1.633], [1.539, 6.157, -0.544], [-1.539, 3.079, -0.544], [-1.539, 6.157, -0.544], [-4.618, 3.079, -0.544], [1.539, 3.079, -0.544], [-3.079, 6.157, 0.544], [0.0, 0.0, 0.544], [0.0, 3.079, 0.544], [0.0, 6.157, 0.544], [-3.079, 3.079, 0.544], [-3.079, 7.696, 1.633], [0.0, 1.539, 1.633], [0.0, 4.618, 1.633], [-3.079, 1.539, 1.633], [-3.079, 4.618, 1.633], [-1.539, 4.618, 2.721], [-1.539, 7.696, 2.721], [-4.618, 4.618, 2.721], [1.539, 4.618, 2.721], [-1.539, 1.539, 2.721], [-1.539, 6.157, 3.81], [-4.618, 3.079, 3.81], [1.539, 3.079, 3.81], [1.539, 6.157, 3.81], [-1.539, 3.079, 3.81], [-0.005, 3.083, 4.895], [-0.002, 6.162, 4.904], [-3.077, 3.073, 4.904], [-3.075, 6.152, 4.895], [-0.001, -0.0, 4.893], [-0.022, 1.544, 5.974], [-3.062, 7.692, 5.974], [-3.077, 4.611, 5.994], [-0.005, 4.623, 5.994], [0.001, 7.696, 6.01], [-4.649, 4.612, 7.043], [1.564, 4.629, 7.046], [-1.541, 4.619, 7.098], [-1.536, 1.541, 7.105], [-1.544, 7.689, 7.098], [1.538, 3.081, 8.083], [-4.652, 3.081, 8.139], [1.564, 6.152, 8.157], [-1.529, 3.075, 8.231], [-1.55, 6.157, 8.216], [-3.14, 3.295, 9.221], [0.04, 5.956, 9.249], [0.098, 3.283, 9.25], [-3.167, 5.989, 9.244], [-3.078, 9.235, 9.341], [-1.453, 2.093, 11.311], [-1.741, 7.116, 11.468], [-4.237, 4.429, 11.528], [0.971, 4.775, 11.661], [-1.583, 4.621, 13.092], [-3.035, 9.072, 13.38], [0.3, 7.195, 13.68], [-4.122, 6.194, 13.786], [1.124, 5.24, 15.564], [-1.951, 6.722, 15.45], [-0.444, 2.268, 15.147], [-3.606, 3.573, 15.114], [-2.69, 1.558, 17.214], [-5.738, 3.11, 17.188], [-1.496, 4.314, 17.176], [-4.262, 5.709, 17.141], [1.064, 5.201, 18.848], [-2.027, 6.794, 18.887], [-0.412, 2.225, 19.058], [-3.542, 3.643, 19.365]]}}], "notes_on_the_results": {"notes": ["the search could add or remove atoms at the chemical potentials given, as if from a reservoir, and the interface energy includes what that gained; had the two crystals been their only source, with pure elements left over, the same cells would give 2.21 J/m², or less if those elements reacted in turn"]}, "run_times": ["structure search with the learned potential PET-MAD, 3 runs (123 to 150 atoms): 649 to 820 s each on 16 vCPUs (AMD EPYC).", "r²SCAN relaxation in our DFT code, 3 runs (123 to 150 atoms): 81 to 152 s each on 16 vCPUs (AMD EPYC).", "r²SCAN single point in our DFT code (150 atoms): 248 s on 16 vCPUs (AMD EPYC).", "r²SCAN single point in our DFT code, 2 runs (123 to 142 atoms): 71 to 211 s each on 16 vCPUs (AMD EPYC, Intel Xeon)."]}